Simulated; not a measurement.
{"molecule": "ZrCl3(hmds)", "what": "How (bis(trimethylsilyl)amido)trichlorozirconium ionises, takes up an electron and breaks into ions, in the gas", "formula": "C6H18Cl3NSi2Zr", "ligands": {"hmds": "bis(trimethylsilyl)amido"}, "about": "Each species is calculated as one molecule in vacuum, in its lowest form found. Molecules are chosen to fill series, and some have never been made.", "series": ["The ions of MCl3(hmds), in the gas", "The ions of ZrCl3X, in the gas", "Ions by the loss of Cl from MCl3(hmds), in the gas", "Ions by the loss of Cl from ZrCl3X, in the gas", "Ions by the loss of hmds from MCl3(hmds), in the gas", "Ions by the loss of X from ZrCl3X, in the gas"], "method": {"program": "PySCF 2.15.1, with density fitting. Our own code converges most of its orbitals, by direct minimisation, moves the atoms, and does some of its sums in a faster order.", "structures": "Relaxed in ωB97X-D3(BJ) and def2-TZVP (def2-SVP on C and H past 12 atoms), with core potentials beyond Kr, and with diffuse s and p functions for an anion. Differences of its forces gave the harmonic vibrations. Hirshfeld's charges and spins rest on spherical, spin-restricted Hartree–Fock atoms in their ground configurations, with fractional fillings.", "search": "A neutral's shapes, conformers and spins were searched with the learned potential OrbMol-v2, and then with DFT. Each ion was relaxed in its likely spins, first in def2-SVP, from the neutral's structure, from forms that the potential proposed and, with up to 8 atoms, from stretched and bent ones. It's the lowest form that any start reached, even if its bonds changed. Other isomers weren't searched for, and may lie lower.", "energies": "Differences of single points on those structures, with all electrons and scalar relativity (X2C), in x2c-TZVPPall with diffuse s, p and d functions (on H, x2c-TZVPall with a diffuse s). Each electronic state is the lowest found in ωB97X-D3(BJ), and the other methods start from it. Open shells are unrestricted, and so is a singlet where that was found to lower it. The main method is ωB97M-V, whose VV10 term is added after convergence, and B2GP-PLYP is a double hybrid. Each species has the spin that is lowest in ωB97M-V, unless all three other functionals put another lower. PBE0, and r²SCAN more so, tend to spread a hole or an extra electron too widely, which makes such ions too stable. An anion counts only if it holds its electron, in ωB97M-V and at its own structure, since the energy of one that doesn't depends on the basis.", "shared_terms": "Every method's value includes the same spin–orbit shift, from two-component X2C with Boettger's screening, in a split-valence basis, with 30% exact and 70% non-collinear Slater exchange, whose spin part is scaled where a transition metal's spin would otherwise change. In tests that scaling itself lowered a state by up to 0.14 eV (2% of an ionisation energy), and which states had it isn't recorded. The shift can also miss much of a degenerate level's lowering, which matters most in small radicals of heavy metals. Adiabatic values and thresholds are for 0 K, with the same unscaled zero-point energies. Vertical ones have none. An affinity is positive where the anion lies below the neutral.", "neutrals_whose_search_was_refined_in_PBE0-D3(BJ)_in_dft": ["ZrCl3(hmds)", "ZrCl3", "hmds"]}, "checks_against_measurements": ["On 24 measured vertical ionisation energies of transition metals' compounds (d⁰ and d¹⁰ halides and oxides, metallocenes and two carbonyls), ωB97M-V is off by a mean of 0.22 eV (2.3%), which passes the limit of 5% that was set beforehand, as do its trends. It had no case like this one, so this counts as unchecked.", "On 23 measured adiabatic ionisation energies of transition metals' compounds (small oxides, carbonyls, Cp compounds and three monofluorides), ωB97M-V is off by a mean of 0.22 eV (2.9%), which passes the limit of 5% that was set beforehand, as do its trends. It had no case like this one, so this counts as unchecked.", "On 36 measured adiabatic electron affinities of transition metals' compounds (mostly oxides and carbonyls, with only two halides), ωB97M-V is off by a mean of 0.20 eV (9.8%), which passes the limit of 12% that was set beforehand, as do its trends. It had no case like this one, so this counts as unchecked.", "On 14 measured vertical detachment energies (two thirds of them of metal halides' closed-shell anions), ωB97M-V is off by a mean of 0.13 eV (2.7%), but that is too few to judge. It gave no value for 1 more. Its mean signed error is -2.0%, and its largest is 0.22 eV. Its differences between related molecules are 17% off, and 5 of the 5 that are clearly not zero have the right sign. The other methods' mean errors are PBE0-D3(BJ) 11.1% on 14, r²SCAN-D4 15.0% on 14, B2GP-PLYP-D3(BJ) 5.4% on 14, CCSD(T) 1.2% on 14.", "On 16 measured thresholds of dissociative ionisation (of halomethanes, three hydrides and three carbonyls), ωB97M-V is off by a mean of 0.25 eV (2.1%), which passes the limit of 3% that was set beforehand, as do its trends. It had no case like this one, so this counts as unchecked.", "Vertical affinities and the other thresholds have no check of their own."], "check_of_the_search": "120 of these molecules, of up to 25 atoms, were drawn at random and calculated again from other starts, with twice the search. Of 63 main-group ones, 59 kept their ionisation energies and adiabatic affinity within 0.05 eV (about 0.5% of an ionisation energy), and in 1 a value changed by over 0.2 eV or only one search found the ion. Of 57 with a transition metal, 54 kept their ionisation energies and adiabatic affinity within 0.05 eV (about 0.5% of an ionisation energy), and in none a value changed by over 0.2 eV or only one search found the ion.", "check_in_a_second_code": "Psi4 1.11 repeated ωB97M-V's single points for 56 small molecules drawn at random, from its own first guess and with no search for the electronic state. Of 99 adiabatic ionisation energies and affinities, 88 agree within 0.02 eV (about 0.2% of an ionisation energy, or 1% of an affinity), and 9 differ by over 0.1 eV. In 8 of those Psi4's total energies are the higher, as they would be if it stopped in a higher state. The median difference is 0.3 meV. ", "doubts": ["Some of these results are doubtful; see the notes after them."], "ionisation": {"vertical_ionisation_energy": {"eV": {"ωB97M-V": 9.43, "PBE0-D3(BJ)": 9.05, "r²SCAN-D4": 8.82, "B2GP-PLYP-D3(BJ)": 9.47}, "agreement": "They agree on its sign, and span 0.65 eV (7% of ωB97M-V's).", "of_which_eV": {"spin–orbit": 0.0}}, "adiabatic_ionisation_energy": {"eV": {"ωB97M-V": 8.78, "PBE0-D3(BJ)": 8.54, "r²SCAN-D4": 8.41, "B2GP-PLYP-D3(BJ)": 8.85}, "agreement": "They agree on its sign, and span 0.44 eV (5% of ωB97M-V's).", "of_which_eV": {"zero-point": -0.03, "spin–orbit": 0.0}}, "the_ion's_relaxation_from_the_neutral's_structure_in_ωB97M-V_eV": -0.62, "the_orbital_that_is_emptied_in_ωB97M-V": {"percent_on": {"N 2p": 54, "C 2p": 26, "Cl 3p": 6, "Zr 4d": 6}, "rms_radius_Å": 2.2, "without_that_electron_it_is_a": "doublet"}}, "attachment": {"vertical_electron_affinity": {"eV": {"ωB97M-V": 0.61, "PBE0-D3(BJ)": 0.58, "r²SCAN-D4": 0.51, "B2GP-PLYP-D3(BJ)": 0.45}, "agreement": "They agree on its sign, and span 0.16 eV (26% of ωB97M-V's).", "of_which_eV": {"spin–orbit": 0.0}}, "adiabatic_electron_affinity": {"eV": {"ωB97M-V": 1.37, "PBE0-D3(BJ)": 1.28, "r²SCAN-D4": 1.27, "B2GP-PLYP-D3(BJ)": 1.2}, "agreement": "They agree on its sign, and span 0.17 eV (12% of ωB97M-V's).", "of_which_eV": {"zero-point": 0.06, "spin–orbit": 0.0}}, "anion's_vertical_detachment_energy": {"eV": {"ωB97M-V": 1.99, "PBE0-D3(BJ)": 1.91, "r²SCAN-D4": 1.82, "B2GP-PLYP-D3(BJ)": 1.82}, "agreement": "They agree on its sign, and span 0.17 eV (9% of ωB97M-V's).", "of_which_eV": {"spin–orbit": 0.0}}, "the_ion's_relaxation_from_the_neutral's_structure_in_ωB97M-V_eV": -0.7, "the_extra_electron's_orbital_in_the_relaxed_anion_in_ωB97M-V": {"percent_on": {"Zr 4d": 73, "Cl 3p": 9, "Zr 5s": 7, "beyond the free atoms' filled and partly filled shells": 6}, "rms_radius_Å": 1.7, "without_that_electron_it_is_a": "singlet"}}, "breaking": {"a_threshold_is": "The least energy that an electron has to bring, for two parts at rest in their lowest forms. An ion can appear later than that, since no barrier or rate of breaking is calculated, and attachment happens only at the molecule's resonances, which aren't calculated either. A negative threshold means that the step gives out energy. To break a bond into neutrals or an ion pair, an electron usually has to excite the molecule first, which can take several eV more than the energy given. Only the breaks that are listed were calculated, and another, such as one within a ligand or the loss of H2 or HX, may need less.", "breaks": [{"parts": [{"species": "ZrCl2(hmds)", "name": "(bis(trimethylsilyl)amido)dichlorozirconium", "spins": {"ZrCl2(hmds)": "doublet", "ZrCl2(hmds)⁺": "singlet", "ZrCl2(hmds)⁻": "singlet"}, "in_ωB97M-V_eV": {"adiabatic ionisation energy, to ZrCl2(hmds)⁺ (rearranged)": 5.63, "adiabatic electron affinity": 1.09}, "notes": ["ZrCl2(hmds)⁺ has 1 new Zr–Si contact at a bonding distance (2.87 Å) and 2 new Zr–C contacts at a bonding distance (2.46 Å).", "In the search's def2-SVP, the lowest form with the neutral's bonds is a triplet 3.1 eV higher, which may not be a minimum."]}, {"species": "Cl", "name": "chlorine atom", "spins": {"Cl": "doublet", "Cl⁺": "triplet", "Cl⁻": "singlet"}, "in_ωB97M-V_eV": {"adiabatic ionisation energy": 12.99, "adiabatic electron affinity": 3.59}}], "thresholds": [{"bond dissociation energy at 0 K": "ZrCl3(hmds) → ZrCl2(hmds) + Cl", "eV": {"ωB97M-V": 4.97, "PBE0-D3(BJ)": 4.94, "r²SCAN-D4": 5.0, "B2GP-PLYP-D3(BJ)": 5.06}, "agreement": "They agree on its sign, and span 0.12 eV (2% of ωB97M-V's).", "of_which_eV": {"zero-point": -0.07, "spin–orbit": -0.04}}, {"dissociative ionisation": "e⁻ + ZrCl3(hmds) → ZrCl2(hmds)⁺ (rearranged) + Cl + 2 e⁻", "eV": {"ωB97M-V": 10.6, "PBE0-D3(BJ)": 10.48, "r²SCAN-D4": 10.58, "B2GP-PLYP-D3(BJ)": 10.59}, "agreement": "They agree on its sign, and span 0.12 eV (1% of ωB97M-V's).", "of_which_eV": {"zero-point": -0.06, "spin–orbit": -0.04}, "dissociation_energy_of_ZrCl3(hmds)⁺_into_these_in_ωB97M-V_eV": 1.83}, {"dissociative ionisation": "e⁻ + ZrCl3(hmds) → ZrCl2(hmds) + Cl⁺ + 2 e⁻", "eV": {"ωB97M-V": 17.95, "PBE0-D3(BJ)": 17.92, "r²SCAN-D4": 18.03, "B2GP-PLYP-D3(BJ)": 17.95}, "agreement": "They agree on its sign, and span 0.11 eV (1% of ωB97M-V's).", "of_which_eV": {"zero-point": -0.07, "spin–orbit": -0.01}, "dissociation_energy_of_ZrCl3(hmds)⁺_into_these_in_ωB97M-V_eV": 9.18}, {"dissociative attachment": "e⁻ + ZrCl3(hmds) → ZrCl2(hmds)⁻ + Cl", "eV": {"ωB97M-V": 3.88, "PBE0-D3(BJ)": 4.06, "r²SCAN-D4": 4.13, "B2GP-PLYP-D3(BJ)": 4.04}, "agreement": "They agree on its sign, and span 0.25 eV (6% of ωB97M-V's).", "of_which_eV": {"zero-point": -0.09, "spin–orbit": -0.04}, "dissociation_energy_of_ZrCl3(hmds)⁻_into_these_in_ωB97M-V_eV": 5.25}, {"dissociative attachment": "e⁻ + ZrCl3(hmds) → ZrCl2(hmds) + Cl⁻", "eV": {"ωB97M-V": 1.38, "PBE0-D3(BJ)": 1.42, "r²SCAN-D4": 1.43, "B2GP-PLYP-D3(BJ)": 1.55}, "agreement": "They agree on its sign, and span 0.17 eV (12% of ωB97M-V's).", "of_which_eV": {"zero-point": -0.07, "spin–orbit": 0.0}, "dissociation_energy_of_ZrCl3(hmds)⁻_into_these_in_ωB97M-V_eV": 2.75}, {"ion pair": "e⁻ + ZrCl3(hmds) → ZrCl2(hmds)⁺ (rearranged) + Cl⁻ + e⁻", "eV": {"ωB97M-V": 7.02, "PBE0-D3(BJ)": 6.96, "r²SCAN-D4": 7.01, "B2GP-PLYP-D3(BJ)": 7.08}, "agreement": "They agree on its sign, and span 0.12 eV (2% of ωB97M-V's).", "of_which_eV": {"zero-point": -0.06, "spin–orbit": 0.0}}]}, {"parts": [{"species": "ZrCl3", "name": "zirconium trichloride", "spins": {"ZrCl3": "doublet", "ZrCl3⁺": "singlet", "ZrCl3⁻": "singlet"}, "in_ωB97M-V_eV": {"adiabatic ionisation energy": 7.89, "adiabatic electron affinity": 1.42}}, {"species": "hmds", "name": "bis(trimethylsilyl)aminyl radical", "spins": {"hmds": "doublet", "hmds⁺": "singlet", "hmds⁻": "singlet"}, "in_ωB97M-V_eV": {"adiabatic ionisation energy, to hmds⁺ (rearranged)": 5.56, "adiabatic electron affinity": 2.6}, "notes": ["hmds⁺ has 1 stretched or broken Si–C bond (2.71 Å) and 1 new C–N contact at a bonding distance (1.49 Å).", "In the search's def2-SVP, the lowest form with the neutral's bonds is a triplet 2.6 eV higher, which may not be a minimum."]}], "thresholds": [{"bond dissociation energy at 0 K": "ZrCl3(hmds) → ZrCl3 + hmds", "eV": {"ωB97M-V": 4.63, "PBE0-D3(BJ)": 4.58, "r²SCAN-D4": 4.43, "B2GP-PLYP-D3(BJ)": 4.94}, "agreement": "They agree on its sign, and span 0.51 eV (11% of ωB97M-V's).", "of_which_eV": {"zero-point": -0.12, "spin–orbit": 0.0}}, {"dissociative ionisation": "e⁻ + ZrCl3(hmds) → ZrCl3⁺ + hmds + 2 e⁻", "eV": {"ωB97M-V": 12.52, "PBE0-D3(BJ)": 12.39, "r²SCAN-D4": 12.2, "B2GP-PLYP-D3(BJ)": 12.76}, "agreement": "They agree on its sign, and span 0.56 eV (4% of ωB97M-V's).", "of_which_eV": {"zero-point": -0.1, "spin–orbit": 0.0}, "dissociation_energy_of_ZrCl3(hmds)⁺_into_these_in_ωB97M-V_eV": 3.74}, {"dissociative ionisation": "e⁻ + ZrCl3(hmds) → ZrCl3 + hmds⁺ (rearranged) + 2 e⁻", "eV": {"ωB97M-V": 10.2, "PBE0-D3(BJ)": 10.19, "r²SCAN-D4": 10.21, "B2GP-PLYP-D3(BJ)": 10.47}, "agreement": "They agree on its sign, and span 0.28 eV (3% of ωB97M-V's).", "of_which_eV": {"zero-point": 0.03, "spin–orbit": 0.0}, "dissociation_energy_of_ZrCl3(hmds)⁺_into_these_in_ωB97M-V_eV": 1.42}, {"dissociative attachment": "e⁻ + ZrCl3(hmds) → ZrCl3⁻ + hmds", "eV": {"ωB97M-V": 3.21, "PBE0-D3(BJ)": 3.29, "r²SCAN-D4": 3.15, "B2GP-PLYP-D3(BJ)": 3.64}, "agreement": "They agree on its sign, and span 0.49 eV (15% of ωB97M-V's).", "of_which_eV": {"zero-point": -0.14, "spin–orbit": 0.0}, "dissociation_energy_of_ZrCl3(hmds)⁻_into_these_in_ωB97M-V_eV": 4.58}, {"dissociative attachment": "e⁻ + ZrCl3(hmds) → ZrCl3 + hmds⁻", "eV": {"ωB97M-V": 2.03, "PBE0-D3(BJ)": 2.14, "r²SCAN-D4": 1.98, "B2GP-PLYP-D3(BJ)": 2.31}, "agreement": "They agree on its sign, and span 0.33 eV (16% of ωB97M-V's).", "of_which_eV": {"zero-point": -0.16, "spin–orbit": 0.0}, "dissociation_energy_of_ZrCl3(hmds)⁻_into_these_in_ωB97M-V_eV": 3.4}, {"ion pair": "e⁻ + ZrCl3(hmds) → ZrCl3⁻ + hmds⁺ (rearranged) + e⁻", "eV": {"ωB97M-V": 8.78, "PBE0-D3(BJ)": 8.91, "r²SCAN-D4": 8.92, "B2GP-PLYP-D3(BJ)": 9.17}, "agreement": "They agree on its sign, and span 0.39 eV (4% of ωB97M-V's).", "of_which_eV": {"zero-point": 0.01, "spin–orbit": 0.0}}]}], "notes": ["In ωB97M-V the lowest dissociative ionisation here is e⁻ + ZrCl3(hmds) → ZrCl3 + hmds⁺ (rearranged) + 2 e⁻, at 10.20 eV. It's the lowest in the other methods too.", "Of the thresholds given, the lowest whose ion keeps its own bonds is e⁻ + ZrCl3(hmds) → ZrCl3⁺ + hmds + 2 e⁻, at 12.52 eV.", "In ωB97M-V the lowest dissociative attachment here is e⁻ + ZrCl3(hmds) → ZrCl2(hmds) + Cl⁻, at 1.38 eV. It's the lowest in the other methods too."]}, "structures": [{"species": "ZrCl3(hmds)", "spin": "singlet", "in_ωB97X-D3(BJ)": {"parts": [{"part": "Zr", "count": 1, "Hirshfeld_charge_e": 0.63}, {"part": "Cl", "count": 2, "distances_Å": {"Zr–Cl": 2.356}, "Hirshfeld_charge_e": -0.21}, {"part": "Cl", "count": 1, "distances_Å": {"Zr–Cl": 2.334}, "Hirshfeld_charge_e": -0.17}, {"part": "hmds", "count": 1, "distances_Å": {"Zr–N": 1.978}, "Hirshfeld_charge_e": -0.05}], "angles_degrees": {"Cl–Zr–Cl": [103, 104, 118], "Cl–Zr–N": [107, 110, 114]}, "zero_point_energy_eV": 6.4, "atoms_Å": "Zr 0.000 0.000 0.000; Cl -1.982 1.266 -0.138; Cl 0.565 -0.954 2.082; Cl 1.697 1.563 -0.357; C 1.477 0.104 -3.648; Si 1.482 -1.439 -2.600; C 1.272 -2.888 -3.768; C 3.086 -1.662 -1.671; N 0.169 -1.359 -1.427; Si -0.929 -2.689 -1.130; C -2.195 -2.117 0.143; C -1.917 -3.164 -2.639; C 0.004 -4.140 -0.420; H 1.661 1.017 -3.065; H 2.260 0.032 -4.421; H 0.508 0.212 -4.161; H 0.410 -2.754 -4.437; H 2.175 -2.937 -4.399; H 1.175 -3.858 -3.259; H 3.288 -0.823 -0.989; H 3.933 -1.738 -2.372; H 3.056 -2.588 -1.074; H -2.961 -1.465 -0.299; H -1.835 -1.656 1.077; H -2.694 -3.043 0.474; H -1.346 -3.777 -3.349; H -2.798 -3.747 -2.324; H -2.280 -2.267 -3.166; H 0.477 -3.852 0.532; H -0.678 -4.984 -0.221; H 0.793 -4.498 -1.097"}}, {"species": "ZrCl3(hmds)⁺", "spin": "doublet", "⟨S²⟩_in_ωB97M-V": 0.76, "starts_relaxed": {"by the learned potential": 28, "by DFT": 3}, "in_ωB97X-D3(BJ)": {"parts": [{"part": "Zr", "count": 1, "Hirshfeld_charge_e": 0.7, "Hirshfeld_spin": 0.03}, {"part": "Cl", "count": 3, "distances_Å": {"Zr–Cl": 2.3}, "Hirshfeld_charge_e": -0.1, "Hirshfeld_spin": 0.01}, {"part": "hmds", "count": 1, "distances_Å": {"Zr–N": 2.155}, "Hirshfeld_charge_e": 0.6, "Hirshfeld_spin": 0.94}], "angles_degrees": {"Cl–Zr–Cl": [107, 117], "Cl–Zr–N": [106, 109, 111]}, "zero_point_energy_eV": 6.365, "atoms_Å": "Zr 0.000 0.000 0.000; Cl -2.031 -0.768 -0.758; Cl 1.608 -1.422 -0.809; Cl 0.611 2.121 -0.626; C 2.686 -0.744 2.661; Si 0.946 -1.247 3.079; C 0.662 -1.167 4.907; C 0.397 -2.892 2.392; N -0.098 -0.090 2.151; Si -1.479 0.849 2.860; C -2.065 2.067 1.582; C -0.924 1.758 4.378; C -2.730 -0.502 3.156; H 2.934 -0.829 1.594; H 3.368 -1.411 3.214; H 2.890 0.285 2.997; H -0.387 -1.319 5.199; H 1.027 -0.230 5.350; H 1.245 -1.989 5.357; H 0.571 -3.009 1.314; H 0.982 -3.672 2.908; H -0.667 -3.077 2.607; H -2.325 1.653 0.596; H -1.363 2.903 1.448; H -3.004 2.492 1.977; H -1.651 2.567 4.560; H 0.060 2.232 4.236; H -0.889 1.126 5.274; H -3.009 -1.011 2.223; H -3.636 -0.023 3.565; H -2.381 -1.247 3.884"}}, {"species": "ZrCl3(hmds)⁻", "spin": "doublet", "⟨S²⟩_in_ωB97M-V": 0.75, "starts_relaxed": {"by the learned potential": 28, "by DFT": 3}, "in_ωB97X-D3(BJ)": {"parts": [{"part": "Zr", "count": 1, "Hirshfeld_charge_e": 0.42, "Hirshfeld_spin": 0.79}, {"part": "Cl", "count": 3, "distances_Å": {"Zr–Cl": 2.444}, "Hirshfeld_charge_e": -0.33, "Hirshfeld_spin": 0.03}, {"part": "hmds", "count": 1, "distances_Å": {"Zr–N": 2.089}, "Hirshfeld_charge_e": -0.46, "Hirshfeld_spin": 0.1}], "angles_degrees": {"Cl–Zr–Cl": [99, 100, 135], "Cl–Zr–N": [99, 102, 125]}, "zero_point_energy_eV": 6.335, "atoms_Å": "Zr 0.000 0.000 0.000; Cl -1.971 1.296 -0.640; Cl 0.693 -1.222 2.008; Cl 1.692 1.756 0.011; C 1.226 0.040 -3.459; Si 1.229 -1.556 -2.469; C 1.147 -2.965 -3.724; C 2.873 -1.714 -1.573; N -0.072 -1.584 -1.360; Si -1.167 -2.846 -1.006; C -2.418 -2.249 0.265; C -2.162 -3.399 -2.506; C -0.283 -4.346 -0.297; H 1.380 0.915 -2.808; H 2.031 0.033 -4.214; H 0.262 0.166 -3.978; H 0.269 -2.865 -4.380; H 2.049 -2.945 -4.360; H 1.101 -3.953 -3.238; H 3.025 -0.873 -0.878; H 3.718 -1.725 -2.283; H 2.900 -2.645 -0.982; H -3.043 -1.438 -0.139; H -1.945 -1.891 1.194; H -3.078 -3.089 0.541; H -1.540 -3.921 -3.249; H -2.967 -4.087 -2.195; H -2.626 -2.528 -2.996; H 0.257 -4.049 0.617; H -0.991 -5.152 -0.040; H 0.453 -4.751 -1.010"}}], "notes_on_the_results": {"doubts": ["The methods disagree on the spin of ZrCl3⁻: the triplet is lower in PBE0-D3(BJ), by up to 0.02 eV. The relaxed ZrCl3⁻ is taken as the singlet in every method.", "In the reference determinant of B2GP-PLYP-D3(BJ), ZrCl3⁻ is a mixture of spins (⟨S²⟩ is 0.62, against 0.00 for a pure singlet), which makes B2GP-PLYP-D3(BJ) less sure."]}, "run_times": ["ωB97X-D3(BJ) relaxations of a neutral species, with its vibrations, and its single points in four functionals and with spin–orbit coupling, and its ions at that structure, its Hartree–Fock orbitals and its dipole in small fields, in PySCF, 2 runs (30 to 31 atoms): 5,486 to 7,977 s each on 16 vCPUs (AMD EPYC, Intel Xeon).", "search over the ions' shapes, conformers and spins, with the learned potential OrbMol-v2, 4 runs (4 to 31 atoms): 20 to 554 s each on 4 vCPUs (AMD EPYC, Intel Xeon).", "ωB97X-D3(BJ) relaxations of a cation, with its vibrations, and its single points in four functionals and with spin–orbit coupling, in PySCF, 2 runs (30 to 31 atoms): 3,007 to 4,481 s each on 16 vCPUs (AMD EPYC).", "ωB97X-D3(BJ) relaxations of an anion, with its vibrations, and its single points in four functionals and with spin–orbit coupling, in PySCF, 2 runs (30 to 31 atoms): 5,419 to 7,346 s each on 16 vCPUs (AMD EPYC).", "search over shapes, conformers and spins, with the learned potential OrbMol-v2 (30 atoms): 125 s on 4 vCPUs (AMD EPYC).", "ωB97X-D3(BJ) relaxations of a neutral species, with its vibrations, and its single points in four functionals and with spin–orbit coupling, and its ions at that structure, its Hartree–Fock orbitals and its dipole in small fields, in PySCF, 2 runs (1 to 4 atoms): 20 to 479 s each on 4 vCPUs (AMD EPYC).", "ωB97X-D3(BJ) relaxations of a cation, with its vibrations, and its single points in four functionals and with spin–orbit coupling, in PySCF, 2 runs (1 to 4 atoms): 14 to 255 s each on 4 vCPUs (AMD EPYC).", "ωB97X-D3(BJ) relaxations of an anion, with its vibrations, and its single points in four functionals and with spin–orbit coupling, in PySCF, 2 runs (1 to 4 atoms): 13 to 1,141 s each on 4 vCPUs (AMD EPYC).", "ωB97X-D3(BJ) relaxations of a neutral species, with its vibrations, and its single points in four functionals and with spin–orbit coupling, and its ions at that structure, its Hartree–Fock orbitals and its dipole in small fields, in PySCF (27 atoms): 3,032 s on 8 vCPUs (AMD EPYC).", "ωB97X-D3(BJ) relaxations of a cation, with its vibrations, and its single points in four functionals and with spin–orbit coupling, in PySCF (27 atoms): 1,918 s on 8 vCPUs (AMD EPYC).", "ωB97X-D3(BJ) relaxations of an anion, with its vibrations, and its single points in four functionals and with spin–orbit coupling, in PySCF (27 atoms): 2,213 s on 8 vCPUs (AMD EPYC)."]}